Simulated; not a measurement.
{"material": "amorphous SiO₂/largely crystalline HfO₂ with an oxide layer of 75% Ca and 25% Sc", "family": "dipole layers between amorphous silica and largely crystalline hafnia", "design": {"dopant": "Ca", "codopant": "Sc", "share": 25}, "added_cations_1e14_per_cm2": {"Ca": 5.44, "Sc": 1.81}, "method": "Learned potentials made this structure. NEP89 quenched the two films, and PET-MAD relaxed them, and then, with every mass set to 25 u, melted the middle of the stack at 5000 K, held it at 3200 K for 4.5 ps, cooled it to 1400 K in 9 ps and then to 100 K, and relaxed it. r²SCAN at 500 eV (PAW, Γ point, dipole correction) then relaxed it for up to 12 steps, towards 0.12 eV/Å. Atoms tagged 0 stayed where the potentials put them, and those tagged 2 moved as one body. The undoped stacks' and crystalline oxides' values were calculated beforehand in the DFT code, with the same PAW files. A threshold shift is the vacuum step of a blank, which is the same stack with a layer of HfO₂, less this stack's.", "check_against_measurements": "This method missed its check: for six elements, differences between mean shifts were 0.32 V off, where 0.25 was allowed and predicting no change gives 0.44. That supports a large change's direction, and not its size. The other quantities are unchecked. No measured shift was compared for Ca. Measured with Sc alone, in other stacks: −0.05 V for a whole film of its oxide, with fixed charge taken out (Adachi et al., ECS Transactions 11(4), 157, 2007).", "limits": "There is no silicon channel, gate metal or fixed charge, and the layer was put at the interface by hand. The potentials have no explicit long-range electrostatics. PET-MAD's energies favour large dipoles more than r²SCAN's do, so it probably exaggerates differences between layers. The slab's free faces can set its gap. The melt's height is fixed by an assumed volume for each oxide, which the added thickness mostly repeats.", "note": "This is one small glass. Its step scatters from glass to glass by 0.6 to 1.2 V, depending on the layer, so only the mean of many is a prediction. A state's shares are as the DFT code divides it among the atoms, and another division would give other shares.", "zero_of_the_shifts": "The blank only adds HfO₂ to HfO₂, which should shift nothing, yet its vacuum step lies 0.26 ± 0.05 V from that of the stack with no layer, for an unknown cause. So the zero of these shifts is unsure by about that much, and those from the blank were mostly more negative than the measured ones.", "threshold_shift_of_all_cells_V": {"mean": -0.64, "standard_error": 0.078, "cells": 128, "mean_from_the_stack_with_no_layer": -0.376}, "r2SCAN": {"vacuum_step_hafnia_less_silica_eV": -2.821, "slab_gap_eV": 2.862, "highest_filled_state_shares": {"O": 0.94, "Si": 0.04, "Hf": 0.0, "Ca": 0.02, "Sc": 0.0}, "lowest_empty_state_shares": {"O": 0.4, "Si": 0.0, "Hf": 0.59, "Ca": 0.01, "Sc": 0.0}, "threshold_shift_V": 1.119, "largest_force_left_eV_per_angstrom": 0.088, "dopants": {"Ca": {"effective_coordination_number": 4.75, "oxygen_bond_angstrom": 2.337, "share_of_its_oxygens_on_Si": 0.52, "share_of_its_oxygens_on_Hf": 0.66}, "Sc": {"effective_coordination_number": 4.24, "oxygen_bond_angstrom": 2.011, "share_of_its_oxygens_on_Si": 0.78, "share_of_its_oxygens_on_Hf": 0.44}}, "Si_O_Si_bridges": 38, "oxygens_on_one_Si": 21, "O_O_bonds": 0}, "structure_from_the_learned_potentials": {"cell_angstrom": [10.5, 10.5, 29.0], "elements": "O O O O O Si Si Si Si O Si Si O O O O O O O O Si Si O O Si Si O O O O Si O O Si Si O O Si O O Si Si Si Si O Si O O O O O O Si Si O O O Si O O O O O Si O O O O O Si O O Hf O Hf Hf Hf Hf O O O O O O O O O O O Hf O O O O O O O O O O O O O O Hf Hf Hf O O O O O Hf Hf Hf O O O O O Hf Hf Hf Hf Hf Hf O Hf O Hf Hf O O O O O Hf Hf O O Hf O O O O Ca Ca O Ca O O O O O Ca O O Ca Ca Sc Sc", "tags": "01101001111001001110010101100011110000111111101110000111000000000011100122111121112121122122212112121221121221212121121212212222112211112122211211111111111111111", "positions_angstrom": [[1.5, 6.109, 8.793], [5.966, 5.977, 12.659], [8.808, 9.825, 14.936], [9.453, 1.032, 5.466], [6.557, 0.127, 16.18], [4.208, 8.184, 6.471], [9.647, 2.476, 6.261], [5.47, 6.502, 14.173], [10.05, 9.568, 13.981], [3.801, 9.403, 10.748], [6.898, 4.194, 9.699], [3.072, 6.487, 8.659], [7.533, 4.379, 8.162], [0.205, 8.072, 14.166], [8.498, 3.562, 5.847], [2.8, 2.696, 7.785], [0.239, 1.532, 11.799], [2.701, 1.45, 12.795], [6.808, 8.559, 17.7], [9.347, 2.106, 7.824], [7.524, 4.675, 6.576], [7.589, 5.615, 12.377], [7.769, 8.031, 7.905], [8.556, 6.84, 12.626], [6.704, 9.218, 7.934], [0.39, 7.24, 9.102], [4.2, 7.367, 14.076], [3.265, 4.152, 5.701], [8.193, 6.123, 6.191], [9.105, 8.671, 5.665], [1.786, 0.902, 11.566], [8.182, 1.552, 12.136], [9.198, 0.394, 9.967], [6.687, 1.858, 11.424], [9.963, 10.041, 5.977], [0.976, 9.902, 5.458], [5.645, 8.907, 6.749], [2.952, 1.328, 8.65], [5.891, 0.482, 11.156], [2.254, 1.481, 10.118], [7.152, 1.662, 16.44], [2.434, 8.436, 10.764], [9.399, 0.606, 11.539], [1.817, 4.572, 14.004], [10.017, 6.834, 10.361], [2.338, 2.895, 6.228], [7.054, 2.576, 10.025], [3.475, 7.005, 10.136], [5.829, 2.732, 12.474], [3.351, 7.867, 7.824], [0.69, 3.065, 6.096], [9.98, 10.101, 7.599], [4.397, 5.188, 6.339], [4.995, 10.201, 10.046], [5.94, 9.115, 9.342], [3.351, 4.313, 13.492], [5.934, 4.643, 6.136], [2.359, 10.478, 6.073], [3.961, 5.355, 7.907], [3.424, 9.337, 5.651], [2.252, 0.192, 7.705], [2.692, 1.472, 5.478], [4.458, 0.77, 8.913], [8.807, 7.499, 6.798], [10.143, 7.243, 7.661], [4.354, 6.725, 5.724], [1.333, 8.525, 9.535], [5.419, 4.643, 9.967], [7.81, 4.866, 10.949], [9.003, 0.622, 8.381], [7.481, 0.161, 7.951], [1.976, 7.405, 11.979], [3.964, 4.975, 23.113], [5.114, 3.224, 23.538], [7.762, 8.377, 19.403], [5.402, 3.874, 18.377], [7.753, 5.387, 15.659], [0.358, 8.367, 19.319], [10.364, 3.234, 23.542], [9.279, 3.604, 19.021], [1.646, 6.79, 19.901], [1.322, 3.238, 19.902], [2.672, 3.232, 23.489], [6.597, 3.597, 19.876], [5.434, 4.975, 21.724], [6.617, 6.744, 19.936], [1.058, 8.249, 17.427], [5.433, 8.477, 21.722], [10.36, 10.233, 23.537], [2.286, 1.384, 14.719], [7.918, 10.231, 23.488], [7.96, 8.481, 21.53], [5.435, 1.478, 21.719], [7.9, 4.616, 13.674], [2.669, 10.228, 23.485], [1.493, 10.07, 19.745], [4.19, 5.528, 18.744], [2.713, 1.484, 21.53], [8.851, 7.043, 16.335], [2.711, 8.482, 21.525], [6.566, 10.127, 19.767], [5.111, 10.227, 23.535], [5.108, 6.725, 23.537], [9.318, 9.629, 19.172], [0.314, 6.395, 16.255], [1.299, 10.234, 22.012], [2.365, 1.572, 19.338], [7.962, 4.98, 21.532], [10.36, 6.73, 23.538], [4.028, 2.19, 15.301], [7.917, 6.734, 23.488], [1.725, 5.877, 14.983], [6.552, 3.228, 22.012], [5.584, 10.241, 17.971], [1.302, 3.234, 22.014], [3.835, 0.503, 18.579], [4.14, 8.743, 17.822], [7.964, 1.483, 21.531], [0.658, 0.218, 14.323], [7.921, 3.231, 23.489], [2.329, 4.913, 19.23], [3.961, 8.476, 23.11], [9.212, 8.48, 23.116], [8.177, 5.08, 19.405], [6.548, 6.727, 22.013], [9.215, 4.98, 23.116], [2.667, 6.732, 23.481], [3.967, 1.477, 23.113], [9.283, 6.917, 19.316], [5.131, 3.323, 14.219], [6.55, 10.229, 22.012], [0.183, 8.482, 21.726], [6.151, 1.931, 17.787], [7.064, 4.928, 17.582], [3.57, 3.131, 18.797], [5.524, 5.12, 15.12], [9.215, 1.483, 23.117], [2.48, 9.794, 17.371], [0.185, 1.486, 21.726], [2.712, 4.977, 21.528], [1.297, 6.731, 22.009], [8.66, 1.703, 16.962], [1.545, 1.208, 17.5], [0.183, 4.981, 21.724], [0.684, 4.828, 12.848], [4.053, 5.348, 11.453], [0.006, 3.072, 17.136], [9.514, 9.762, 12.417], [2.448, 8.553, 13.828], [6.792, 7.152, 14.877], [1.132, 5.197, 17.666], [1.259, 3.18, 14.791], [1.679, 9.805, 11.703], [2.942, 10.092, 15.545], [9.665, 3.187, 13.428], [6.833, 2.794, 15.34], [9.654, 4.724, 15.797], [8.403, 1.495, 19.265], [4.224, 7.56, 19.696], [0.013, 6.773, 12.237], [7.613, 8.685, 15.843]]}, "structure_after_r2SCAN": {"cell_angstrom": [10.5, 10.5, 29.0], "elements": "O O O O O Si Si Si Si O Si Si O O O O O O O O Si Si O O Si Si O O O O Si O O Si Si O O Si O O Si Si Si Si O Si O O O O O O Si Si O O O Si O O O O O Si O O O O O Si O O Hf O Hf Hf Hf Hf O O O O O O O O O O O Hf O O O O O O O O O O O O O O Hf Hf Hf O O O O O Hf Hf Hf O O O O O Hf Hf Hf Hf Hf Hf O Hf O Hf Hf O O O O O Hf Hf O O Hf O O O O Ca Ca O Ca O O O O O Ca O O Ca Ca Sc Sc", "tags": "01101001111001001110010101100011110000111111101110000111000000000011100122111121112121122122212112121221121221212121121212212222112211112122211211111111111111111", "positions_angstrom": [[1.5, 6.109, 8.793], [5.897, 6.084, 12.564], [8.751, 9.944, 14.967], [9.453, 1.032, 5.466], [6.405, 0.28, 16.086], [4.208, 8.184, 6.471], [9.647, 2.476, 6.261], [5.383, 6.638, 14.061], [9.992, 9.661, 14.025], [3.776, 9.418, 10.748], [6.885, 4.208, 9.682], [3.072, 6.487, 8.659], [7.533, 4.379, 8.162], [0.156, 8.164, 14.266], [8.498, 3.562, 5.847], [2.8, 2.696, 7.785], [0.184, 1.568, 11.771], [2.642, 1.511, 12.758], [6.614, 8.698, 17.601], [9.347, 2.106, 7.824], [7.524, 4.675, 6.576], [7.517, 5.668, 12.331], [7.769, 8.031, 7.905], [8.531, 6.845, 12.652], [6.704, 9.218, 7.934], [0.392, 7.249, 9.083], [4.145, 7.543, 13.968], [3.265, 4.152, 5.701], [8.193, 6.123, 6.191], [9.105, 8.671, 5.665], [1.731, 0.944, 11.529], [8.132, 1.561, 12.132], [9.172, 0.377, 9.972], [6.635, 1.871, 11.42], [9.963, 10.041, 5.977], [0.976, 9.902, 5.458], [5.645, 8.907, 6.749], [2.952, 1.328, 8.65], [5.869, 0.477, 11.162], [2.222, 1.51, 10.094], [7.009, 1.795, 16.401], [2.414, 8.456, 10.732], [9.354, 0.616, 11.538], [1.723, 4.676, 13.91], [9.991, 6.868, 10.334], [2.338, 2.895, 6.228], [7.019, 2.594, 10.031], [3.445, 7.03, 10.137], [5.76, 2.744, 12.46], [3.351, 7.867, 7.824], [0.69, 3.065, 6.096], [9.98, 10.101, 7.599], [4.397, 5.188, 6.339], [4.986, 10.192, 10.04], [5.935, 9.106, 9.345], [3.256, 4.392, 13.407], [5.934, 4.643, 6.136], [2.359, 10.478, 6.073], [3.961, 5.355, 7.907], [3.424, 9.337, 5.651], [2.252, 0.192, 7.705], [2.692, 1.472, 5.478], [4.458, 0.77, 8.913], [8.807, 7.499, 6.798], [10.143, 7.243, 7.661], [4.354, 6.725, 5.724], [1.319, 8.541, 9.507], [5.415, 4.673, 9.949], [7.799, 4.886, 10.936], [9.003, 0.622, 8.381], [7.481, 0.161, 7.951], [1.921, 7.471, 11.969], [3.782, 5.112, 23.007], [4.932, 3.36, 23.432], [7.584, 8.509, 19.294], [5.23, 4.014, 18.235], [7.628, 5.522, 15.576], [0.185, 8.5, 19.204], [10.182, 3.37, 23.436], [9.105, 3.749, 18.925], [1.45, 6.916, 19.801], [1.155, 3.391, 19.798], [2.49, 3.368, 23.382], [6.379, 3.775, 19.769], [5.252, 5.112, 21.618], [6.428, 6.888, 19.838], [0.886, 8.395, 17.33], [5.251, 8.613, 21.615], [10.178, 10.369, 23.43], [2.204, 1.532, 14.664], [7.736, 10.368, 23.381], [7.778, 8.617, 21.424], [5.253, 1.615, 21.613], [7.731, 4.646, 13.621], [2.487, 10.365, 23.378], [1.296, 10.211, 19.661], [4.026, 5.661, 18.635], [2.531, 1.62, 21.423], [8.699, 7.198, 16.283], [2.529, 8.619, 21.418], [6.366, 10.239, 19.683], [4.929, 10.364, 23.428], [4.926, 6.862, 23.43], [9.136, 9.759, 19.067], [0.181, 6.614, 16.07], [1.117, 10.37, 21.905], [2.2, 1.731, 19.221], [7.78, 5.116, 21.426], [10.178, 6.866, 23.432], [3.918, 2.364, 15.283], [7.735, 6.87, 23.381], [1.631, 5.976, 14.873], [6.37, 3.364, 21.906], [5.41, 10.383, 17.874], [1.12, 3.37, 21.907], [3.66, 0.669, 18.455], [3.946, 8.894, 17.771], [7.782, 1.619, 21.425], [0.602, 0.311, 14.305], [7.739, 3.368, 23.383], [2.15, 5.059, 19.083], [3.779, 8.613, 23.004], [9.03, 8.617, 23.009], [7.995, 5.219, 19.297], [6.366, 6.864, 21.906], [9.033, 5.116, 23.01], [2.485, 6.869, 23.374], [3.785, 1.614, 23.006], [9.096, 7.051, 19.232], [5.04, 3.444, 14.161], [6.368, 10.365, 21.906], [0.001, 8.619, 21.619], [6.033, 2.03, 17.766], [6.91, 5.082, 17.492], [3.382, 3.284, 18.641], [5.39, 5.274, 15.024], [9.033, 1.619, 23.01], [2.304, 9.946, 17.282], [0.003, 1.623, 21.619], [2.53, 5.114, 21.421], [1.115, 6.868, 21.903], [8.526, 1.825, 16.893], [1.358, 1.359, 17.415], [0.001, 5.118, 21.617], [0.613, 4.911, 12.732], [4.016, 5.352, 11.389], [-0.16, 3.253, 16.994], [9.481, 9.785, 12.446], [2.41, 8.736, 13.736], [6.709, 7.274, 14.762], [0.984, 5.389, 17.532], [1.135, 3.296, 14.691], [1.634, 9.852, 11.66], [2.881, 10.249, 15.495], [9.572, 3.323, 13.221], [6.673, 2.987, 15.375], [9.54, 4.915, 15.651], [8.325, 1.598, 19.172], [4.089, 7.669, 19.577], [-0.031, 6.863, 12.19], [7.466, 8.817, 15.765]]}, "run_times": ["melt and quench of 2 cells with the learned potential PET-MAD, 64 runs (161 atoms): 2,062 to 7,058 s each on 4 vCPUs (AMD EPYC, Intel Xeon).", "r²SCAN relaxation, 128 runs (161 atoms): 92 to 856 s each on 16 vCPUs (AMD EPYC, Intel Xeon).", "HSE06 single point, 4 runs (161 atoms): 427 to 442 s each on 16 vCPUs (AMD EPYC)."]}